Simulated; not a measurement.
{"formula": "La4SnAs2Te", "space_group": "P2/m", "property": "relaxed structure and formation energy", "method": {"name": "r²SCAN+rVV10", "program": "dft"}, "notes": ["A learned potential took the relaxation's first steps, and DFT finished it. No distortion of lower symmetry was looked for, except any that an order of spins or orbitals brings, so the crystal may be unstable against one.", "The values with spin–orbit coupling rest on a further run, with no atom moved. All the others leave it out.", "The hull is built from a list of measured and predicted phases of these elements, in the same method. Most of those were relaxed by a learned potential and then loosely by DFT, which in a few left the potential's cell as it was.", "The states at the Fermi level are averaged over about 0.1 eV.", "A label such as La1 counts that element's sites, in the structure's order.", "Our list of phases has no other structure of this formula, so none was compared."], "values": {"formation_energy_eV_per_atom": -1.62, "energy_above_hull_meV_per_atom": 38, "cohesive_energy_eV_per_atom": 5.25, "band_gap_eV": 0.0, "states_at_fermi_level_per_eV_per_atom": 0.23, "unenhanced_sommerfeld_coefficient_mJ_per_K2_per_mol_of_atoms": 0.54, "density_g_per_cm3": 6.19, "volume_Å3_per_atom": 31.9, "magnetic_order": "none", "formation_energy_with_spin_orbit_eV_per_atom": -1.623, "band_gap_with_spin_orbit_eV": 0.0, "states_at_fermi_level_with_spin_orbit_per_eV_per_atom": 0.23, "dimensions_of_bonding": 3, "is_polar": false, "nearest_neighbours_Å": {"La–As": 3.07, "La–Sn": 3.23, "La–Te": 3.26}, "neighbours": {"La1": "3 As (2 at 3.07 and 1 at 3.12 Å), 1 Sn at 3.23 Å and 2 Te at 3.28 Å", "La2": "3 As (1 at 3.09 and 2 at 3.10 Å), 2 Sn at 3.24 Å and 1 Te at 3.26 Å [LaAs₃Te, with angles of 90, 91, 92 and 176°]", "Sn": "6 La (2 at 3.23 and 4 at 3.24 Å) [octahedron, angles 86 to 94°]", "As1": "6 La (4 at 3.07 and 2 at 3.09 Å)", "As2": "6 La (4 at 3.10 and 2 at 3.12 Å)", "Te": "6 La (2 at 3.26 and 4 at 3.28 Å)"}, "lowest_mixture_of_other_formulas": [{"formula": "La3As2Te", "space_group": "P-3m1", "share_of_atoms": 0.75, "formation_energy_eV_per_atom": -1.896, "structure_is_from": "OQMD"}, {"formula": "LaSn", "space_group": "Cmcm", "share_of_atoms": 0.25, "formation_energy_eV_per_atom": -0.943, "structure_is_from": "the Materials Project"}], "energy_above_that_mixture_meV_per_atom": 38}, "structure": {"cell": {"a": 7.768, "b": 4.426, "c": 7.839, "beta": 108.79}, "sites": [["La", "2m", 0.2381, 0, 0.7297], ["La", "2n", 0.2544, 0.5, 0.2672], ["Sn", "1a", 0, 0, 0], ["As", "1f", 0, 0.5, 0.5], ["As", "1g", 0.5, 0, 0.5], ["Te", "1e", 0.5, 0.5, 0]], "relaxed_in": "r²SCAN+rVV10", "before_relaxation": {"source": "a calculated one from the Alexandria database", "space_group": "P2/m", "cell": {"a": 7.788, "b": 4.417, "c": 7.875, "beta": 108.65}, "sites": [["La", "2m", 0.2388, 0, 0.7292], ["La", "2n", 0.256, 0.5, 0.2687], ["Sn", "1a", 0, 0, 0], ["As", "1f", 0, 0.5, 0.5], ["As", "1g", 0.5, 0, 0.5], ["Te", "1e", 0.5, 0.5, 0]]}}, "notes_on_the_results": {"notes": ["Through its 3 As and 2 Te, La1 shares edges with 8 La, and corners with 9 La (La–As/Te–La 92 to 180°). Through its 3 As and 1 Te, La2 shares edges with 5 La, and corners with 10 La (La–As/Te–La 91 to 180°). That count leaves out Sn.", "The formation energy is relative to double hcp La, grey Sn, grey As and trigonal Te.", "No lower state came from starting with parallel or opposed spins.", "It has no gap, as the valence and conduction bands overlap, by at least 0.58 eV.", "With spin–orbit coupling it has no gap, as the valence and conduction bands overlap by at least 0.54 eV. Without it there is none, as they overlap by at least 0.58 eV. The two overlaps come from different k-points, so a change in them needn't all be the coupling's."], "on_the_method": {"known_error": "On compounds with a large volume per atom in our tests, it missed measured formation enthalpies by 0.06 eV per atom and volumes by 1.7% on average. Its competing phases and elements may have used any of our builds. Put on one zero, their energies agreed within 0.13 meV per atom in nine of ten, but about one magnetic run in fifty ended in another state."}}, "run_times": {"relaxation_and_ground_state": ["The learned potential PET-MAD, first guess at the structure, which DFT may not use (8 atoms): 13 s on 4 vCPUs (AMD EPYC).", "r²SCAN+rVV10 single point, 5 runs (8 atoms): from 13 s (120 k-points, light settings) to 20 s (36 k-points, spin-polarised) on 4 vCPUs (AMD EPYC), summing to 82 s.", "r²SCAN+rVV10 single point, 8 runs: from 8 s (8 atoms, 120 k-points, spin-polarised, light settings) to 14 s (16 atoms, 60 k-points, spin-polarised, light settings) on 16 vCPUs (AMD EPYC), summing to 89 s.", "r²SCAN+rVV10 relaxation (8 atoms, 144 k-points, 5 steps): 14 s on 16 vCPUs (AMD EPYC).", "r²SCAN+rVV10 single point with band energies, 3 runs (8 atoms, 168 k-points): from 8 s (bands at 17 k-points) to 16 s (bands at 265 k-points) on 16 vCPUs (AMD EPYC), summing to 34 s.", "r²SCAN+rVV10 single point with density of states (8 atoms, 80 k-points, 640-point k-mesh for the density of states): 14 s on 16 vCPUs (AMD EPYC).", "r²SCAN+rVV10+SOC single point with density of states (8 atoms, 80 k-points, 640-point k-mesh for the density of states): 60 s on 16 vCPUs (AMD EPYC).", "r²SCAN+rVV10+SOC single point with band energies (8 atoms, 80 k-points, bands at 15 k-points): 20 s on 16 vCPUs (AMD EPYC).", "Together these used 68 vCPU-minutes."]}}